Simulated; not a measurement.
{"material": "amorphous C₆₄H₃₆ at 2.627 g/cm³", "nominal_atomic_percent": {"C": 64.0, "H": 36.0}, "how_its_cells_were_made": "Learned potentials (NEPs) cooled 6 melts of about 133 atoms (starting temperature 4000 K) at 8.8 to 140 K/ps, at the stated density. Of several coolings of each, the amorphous one of lowest energy was annealed by the learned potential PET-MAD. The amorphous ones were 6 from NEP89. VASP, in r²SCAN+rVV10 without spin, then relaxed each glass's atoms at 0 K. Springs hindered gas molecules from forming while it was hot. The density is an input. So fast a quench leaves far more dangling bonds than a real film has, and the composition may really crystallise or unmix.", "cell": "Number 2 of 6. One cell's values scatter about the glass's.", "atoms_in_the_cell": {"C": 86, "H": 48}, "structure": {"method": "A learned potential's quench, last relaxed in r²SCAN+rVV10 by our DFT code.", "cubic_cell_side_angstrom": 8.809, "positions_angstrom": {"C": [[5.59, 1.39, 5.51], [0.48, 7.25, 5.3], [4.03, 8.4, 3.48], [0.22, 3.51, 5.24], [7.6, 6.97, 1.62], [5.91, 5.32, 7.88], [6.24, 1.22, 4.11], [6.23, 5.12, 5.5], [3.97, 1.11, 3.3], [1.04, 7.43, 0.36], [8.52, 6.03, 5.68], [5.33, 7.83, 3.17], [0.68, 4.6, 7.43], [3.01, 1.98, 0.25], [2.57, 3.28, 6.43], [1.97, 1.72, 4.57], [6.4, 8.64, 3.72], [7.51, 3.22, 1.88], [2.09, 0.33, 7.97], [8.79, 2.47, 1.73], [7.98, 8.52, 7.86], [5.47, 8.04, 1.67], [2.97, 7.76, 2.64], [4.35, 7.37, 7.78], [6.6, 7.8, 1.02], [1.71, 2.64, 8.7], [5.29, 1.84, 3.12], [2.09, 8.27, 0.35], [3.93, 4.32, 0.26], [4.74, 4.33, 2.52], [1.95, 5.69, 4.13], [5.76, 4.87, 1.55], [5.78, 0.45, 7.88], [3.34, 1.09, 7.91], [1.17, 3.26, 1.19], [7.6, 2.08, 7.92], [3.21, 6.24, 2.36], [4.2, 5.55, 3.27], [1.44, 2.56, 5.65], [5.34, 6.04, 5.14], [7.71, 8.23, 3.69], [0.15, 7.41, 8.02], [8.04, 7.12, 2.87], [7.71, 1.77, 4.12], [3.61, 2.15, 6.8], [5.36, 6.39, 3.7], [7.62, 0.22, 6.4], [5.24, 3.29, 3.46], [2.02, 5.35, 2.63], [4.39, 8.79, 0.95], [8.62, 0.56, 4.12], [6.63, 8.08, 8.39], [6.19, 1.86, 8.3], [8.4, 8.42, 5.24], [6.23, 4.6, 6.79], [2.31, 3.83, 2.16], [7.88, 5.64, 1.03], [3.49, 7.08, 6.56], [7.18, 4.65, 1.87], [3.7, 3.84, 1.62], [7.85, 2.58, 5.37], [3.52, 4.38, 5.7], [1.03, 1.41, 8.03], [4.14, 1.6, 5.58], [5.46, 2.84, 0.07], [0.23, 4.71, 6.06], [4.08, 2.85, 0.58], [0.1, 3.81, 3.8], [5.45, 4.43, 0.17], [3.34, 1.57, 4.51], [3.05, 8.35, 1.32], [4.43, 0.05, 8.24], [1.46, 7.08, 4.38], [3.32, 5.34, 4.54], [8.47, 1.02, 8.57], [1.23, 0.73, 3.67], [8.45, 1.09, 1.24], [3.96, 5.93, 5.73], [8.05, 1.7, 6.52], [0.73, 1.6, 6.59], [1.92, 3.79, 7.71], [1.68, 8.08, 3.34], [2.8, 4.83, 8.34], [6.09, 0.3, 6.38], [8.21, 2.74, 3.08], [5.82, 6.86, 7.71]], "H": [[8.67, 4.3, 8.08], [5.68, 1.64, 2.14], [3.82, 8.18, 4.51], [2.47, 6.9, 6.87], [4.63, 3.34, 4.33], [7.91, 3.06, 8.21], [1.27, 1.2, 2.7], [2.7, 1.39, 1.1], [0.11, 5.46, 0.92], [5.64, 8.21, 5.97], [1.33, 5.08, 4.76], [1.93, 8.55, 7.09], [7.0, 3.21, 5.39], [2.38, 3.19, 3.05], [6.28, 5.99, 3.36], [3.57, 6.19, 1.35], [4.47, 3.9, 5.69], [2.21, 5.45, 0.2], [6.7, 2.63, 1.56], [7.3, 4.99, 2.88], [3.9, 6.83, 8.61], [7.48, 5.55, 0.03], [6.23, 3.58, 3.77], [3.3, 1.36, 2.49], [6.14, 6.91, 6.69], [5.92, 2.32, 5.93], [1.06, 6.65, 1.07], [1.1, 5.64, 2.17], [3.1, 5.46, 7.55], [7.95, 5.96, 4.77], [0.3, 0.32, 1.61], [7.47, 0.86, 1.62], [8.39, 6.52, 7.99], [0.93, 5.58, 7.75], [8.7, 6.37, 3.25], [4.56, 1.0, 1.25], [4.42, 2.73, 7.22], [0.96, 7.86, 2.55], [6.35, 3.56, 6.96], [0.97, 0.65, 6.16], [8.43, 4.76, 3.71], [1.05, 3.93, 3.39], [5.59, 5.94, 1.49], [7.79, 6.34, 6.41], [6.91, 4.76, 4.77], [3.44, 7.99, 5.96], [0.76, 7.39, 7.11], [0.71, 4.16, 0.86]]}}, "density": {"method": "It's an input.", "g_per_cm3": 2.63}, "pressure": {"method": "The static pressure at that density, in r²SCAN+rVV10 by our DFT code.", "known_error": "It was within 1.5 GPa of VASP's in 19 films. It depends on the quench, and isn't a prediction of a deposited film's stress.", "caution": "Some of these results are doubtful; see the notes after them.", "gpa": 29.4, "notes_on_the_results": {"caution": ["At this density the quenched network is strongly compressed, so the values below aren't those of a film that is free of stress."]}}, "thermal_conductivity": {"method": "Calculated by the harmonic theory of Allen and Feldman, in r²SCAN+rVV10 without spin, by our plane-wave PAW DFT code. That relaxed the cell's atoms again at its volume, to 0.003 eV/Å, and found its force constants by perturbation theory, at 500 eV and the k-point (¼, ¼, ¼). They were interpolated to 4×4×4 wavevectors. The long-ranged forces of the Born charges are left out in this cell, where the filled and empty levels at that k-point, which may be a defect's, lie within 0.5 eV, and the levels there are smeared by 0.05 eV. A mode's diffusivity sums its couplings to the others by the heat flux, and we gave that sum's delta function a Gaussian's standard deviation of 2.8 meV, which is four spacings of the lower half of the modes. The modes have Bose–Einstein statistics, and the structure is frozen at every temperature. Anharmonicity, the long free paths of sound waves, any electrons' heat and a film's interfaces are left out.", "known_error": "It failed its check, and can read far too low. For 17 films of silicon nitride, silicon and carbon at room temperature, it gave a median 0.7 of the measured value, and 0.4 to 1.0 for eight in ten. It told them apart no better than one constant does. Hydrogenated silicon came out at a third of the measured value, and a bulk diamond-like carbon at under a tenth. Three carbon films read 0.8 to 1.5 at room temperature, and 0.4 to 0.9 at 100 K.", "cautions": ["Some of these results are doubtful; see the notes after them."], "at_300_k_w_per_m_k": 1.64, "along_x_y_and_z_at_300_k_w_per_m_k": [1.7, 1.62, 1.6], "by_temperature_w_per_m_k": {"100 K": 0.408, "150 K": 0.75, "200 K": 1.08, "250 K": 1.38, "300 K": 1.64, "400 K": 2.04, "500 K": 2.32, "600 K": 2.51}, "notes_on_the_results": {"cautions": ["In this cell, halving or doubling the Gaussian changes the value at 300 K by 13%.", "In this cell, halving or doubling the Gaussian changes the value at 100 K by 40%."]}}, "run_times": ["r²SCAN+rVV10 relaxation, perturbation theory and Allen–Feldman sums in our DFT code (134 atoms): 412 s on 16 vCPUs (AMD EPYC)."]}